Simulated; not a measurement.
{"formula": "Ca4Ag3F12", "space_group": "Im-3", "property": "Bader charges", "method": {"name": "r²SCAN, with Bader's analysis of the density", "program": "our DFT code", "known_error": "In our tests on over 100 crystals, our DFT code's and VASP's mean charges of an element differed by 0.01 e in the median, and by about 0.3 e at most, in perchlorates, where our DFT code's match a calculation with all the electrons."}, "notes": ["A Bader charge is not an oxidation state: in a salt it's usually smaller, and in an alloy it also counts how the atoms share the space.", "Our own script averages the atoms' charges, and gives any maximum of the density on a bond between two like atoms of a non-metal or metalloid to those atoms.", "Electrons between the atoms, as in an electride, count as an atom's unless the density has a maximum there.", "The remaining notes are on the crystal's structure and ground state.", "Without a U, r²SCAN can turn an insulating oxide or halide with moments into a metal.", "r²SCAN can give a metal moments that are too large, or that the real one lacks, and can choose the wrong order."], "caution": "The crystal's structure or ground state is in some doubt; see the notes after the results.", "values": {"mean_charges_e": {"Ag": 0.94, "Ca": 1.68, "F": -0.8}, "mean_basin_volumes_Å3": {"Ag": 18.9, "Ca": 11.7, "F": 15.8}}, "structure": {"cell": {"a": 8.499}, "sites": [["Ag", "6b", 0, 0.5, 0.5], ["Ca", "8c", 0.25, 0.25, 0.25], ["F", "24g", 0, 0.1914, 0.3156]], "relaxed_in": "r²SCAN", "starting_structure": "a calculated one from the Alexandria database"}, "ground_state": {"method": "r²SCAN", "program": "our DFT code", "energy_above_hull_meV_per_atom": 82, "magnetic_order": "ferromagnetic", "kind_of_order_is_decided_in_this_method": false}, "notes_on_the_results": {"notes": ["The basins leave out 5% of the cell, where the density is under 0.001 electrons per bohr³.", "The remaining notes are on the crystal's structure and ground state.", "The magnetic order is undecided, since the lowest states are too close to rank with confidence."]}, "run_times": {"this_property": ["Our DFT code, r²SCAN single point with Bader charges (19 atoms, 256 k-points, spin-polarised): 22 s on 16 vCPUs (AMD EPYC)."]}}